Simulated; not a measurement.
{"formula": "Ca2Rh4GaGe3", "space_group": "P-4m2", "property": "optical response and colour of a metal", "method": {"name": "r²SCAN", "program": "dft", "known_error": "In our tests on 21 metals, its reflectance near 633 nm missed the measured one by 4 percentage points in the median, but by 19 to 28 in copper, TiN and AuAl₂, and in an earlier test by 38 in VN."}, "notes": ["The spectrum is that of independent particles, without local fields or spin–orbit coupling. The free electrons' damping isn't calculated, but taken as 0.1 eV. The transitions between bands are smeared by 0.1 eV, and their lifetimes, which would smooth peaks and dips, are left out.", "A reflectance is a flat surface's at normal incidence, and the colour is that of its mirror reflection in daylight. They and ε are means over polarisations. The film is free-standing and has that mean ε, and the sunlight is AM1.5G. The sphere is far smaller than the wavelength, and a value for a range is a mean over photon energy.", "The lowest plasmon is taken as the first energy at which ε₁ rises through zero with an ε₂ under 2, or under 5 if that zero is sharp. The strongest peak of energy loss can lie far higher. Over 8 eV ε₁ often grazes zero, so the plasmon can be many eV wide, and another zero could have counted. Its energy hasn't been tested against measurement."], "structure": {"cell": {"a": 4.184, "c": 10.16}, "sites": [["Ca", "2g", 0, 0.5, 0.2487], ["Rh", "1a", 0, 0, 0], ["Rh", "1b", 0.5, 0.5, 0], ["Rh", "2g", 0, 0.5, 0.6321], ["Ga", "1c", 0.5, 0.5, 0.5], ["Ge", "1d", 0, 0, 0.5], ["Ge", "2g", 0, 0.5, 0.8733]], "relaxed_in": "r²SCAN", "starting_structure": "a calculated one from the Alexandria database"}, "values": {"unscreened_plasma_energy_of_free_electrons_eV": 4.16, "least_unscreened_plasma_energy_over_polarisations_eV": 3.32, "polarisation_of_plasmon_and_onset": "across c", "lowest_plasmon_eV": 13.93, "interband_onset_eV": null, "reflectance_percent": {"450 nm": 52, "550 nm": 55, "633 nm": 63, "650 nm": 64}, "permittivity_at_633_nm": {"ε1": -7.2, "ε2": 15}, "interband_ε2": {"0.5 eV": 87, "0.75 eV": 57, "1 eV": 35, "1.25 eV": 30, "1.5 eV": 20, "2 eV": 14, "3 eV": 8.6, "5 eV": 5.4}, "plasmonic_quality_−ε1/ε2_at_633_nm": 0.48, "colour_CIELAB": {"L*": 80, "a*": 4, "b*": 4, "C*": 6}, "sunlight_absorbed_by_an_opaque_piece_percent": 37, "daylight_through_a_10_nm_film_percent": 32, "width_of_hyperbolic_range_eV": 0.0, "absorption_of_a_small_sphere_in_water_um2_per_um3": {"400 to 700 nm": 23, "700 to 1350 nm": 5.2}, "mean_interband_ε2_from_800_to_2500_nm": 43}, "ground_state": {"method": "r²SCAN", "program": "dft", "energy_above_hull_meV_per_atom": 38, "magnetic_order": "none"}, "notes_on_the_results": {"notes": ["The free electrons' plasma energy is 4.16 eV (4.5 across c and 3.3 along c). The plasmon is given for light polarised across c, where the crystal conducts best. That polarisation's ε₁ first rises through zero at 4.31 eV, but with an ε₂ of 5.1 that is too damped to count as a plasmon. The lowest zero that is sharp, or has little loss, is the plasmon at 13.93 eV.", "Up to 8 eV, the mean ε₂ of the transitions between bands has a local peak of 92 at 0.4 eV. For light polarised across c, the ε₂ of the transitions between bands is already over 1 at 0.3 eV, the lowest energy that is looked at, so no onset is given. A clear window, in which it stays under 1 just above the plasmon, is looked for only where the plasmon lies under 5 eV.", "At 633 nm, by axis, ε is −4.9 + 18i across c and −12 + 9.1i along c. Depending on the polarisation, it reflects 58% across c and 72% along c, a contrast of 15 points by the unrounded values.", "The absorption of a small sphere of it in water has no strong, clear peak between 0.5 and 5 eV, but rises to 61 μm² per μm³ by 5 eV. The sphere's plasmon needs ε₁ near −3.5 and a small ε₂.", "From 5.44 eV to 6.39 eV, ε₁ is negative for one polarisation and positive for another, and that is the widest of several such stretches. But to count as hyperbolic it has to be larger in size than ε₂ in both, and no such range is 0.05 eV wide. Within that stretch it comes nearest at 5.64 eV, where ε is 1.8 + 4.8i across c and −0.96 + 5.8i along c."]}, "run_times": {"this_property": ["r²SCAN single point with independent-particle optics (10 atoms, 384 k-points, 192-point k-mesh for the optics, 159 bands, k·p interpolation between the k-points): 1.9 min on 4 vCPUs (AMD EPYC)."]}}